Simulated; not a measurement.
{"formula": "Tb2SiCl2", "space_group": "P-3m1", "property": "point defect", "of": {"defect": "S on Cl's site"}, "method": {"name": "HSE06 supercell at one k-point, with the atoms held where r²SCAN+rVV10 left them after a search in PBEsol, and corrected for its size", "program": "VASP 6.6.1, with our DFT code for the band gap and the permittivities, and pydefect 0.10.1 for the correction", "known_error": "Only two deep acceptors' levels were checked, which were 0.06 and 0.13 eV deeper than measured; those tests had no host whose gap r²SCAN closes."}, "notes": ["Charges from +1 to −1 were calculated, in a supercell of 50 atoms whose images lie 10.7 Å apart. There, at one mean-value k-point, away from Γ, VASP relaxed eight defect structures with PBEsol, and then, with r²SCAN+rVV10, the best at each charge that the defect held. A relaxation stops, often at its first step in the second functional, once it is predicted to gain under 4 meV more in the first or 8 meV in the second, and that gain is counted. One that runs out of steps may have up to 50 meV left. The size correction (after Kumagai and Oba) uses a static permittivity of 6 to 36 by axis, from our DFT code's perturbation theory with r²SCAN. That functional gives this crystal next to no gap, so the permittivity is a rough one, from a coarse k-mesh that avoids the points of high symmetry.", "A shallow level's depth isn't the hybrid's own, since the model takes its mass and permittivity from the study in r²SCAN.", "The remaining notes are on the crystal's structure and ground state.", "Tb is calculated as trivalent, with its 4f electrons held in the core, so their moment and levels are left out. Its PAW file is pslibrary's, regenerated with an added f projector that was set by agreement with VASP."], "caution": "Some of these results are doubtful; see the notes after them.", "values": {"host_band_gap_eV": 0.19, "stable_charges": [0, -1], "transition_levels": [{"charges": "0/-1", "above_valence_band_eV": 0.03, "below_conduction_band_eV": 0.16, "kind": "shallow acceptor"}]}, "structure": {"cell": {"a": 4.056, "c": 9.167}, "sites": [["Tb", "2d", "1/3", "2/3", 0.1772], ["Si", "1a", 0, 0, 0], ["Cl", "2d", "1/3", "2/3", 0.6533]], "relaxed_in": "r²SCAN+rVV10", "starting_structure": "a calculated one from the Open Quantum Materials Database"}, "ground_state": {"method": "r²SCAN+rVV10", "program": "our DFT code", "energy_above_hull_meV_per_atom": 0, "magnetic_order_without_4f_moments": "none"}, "notes_on_the_results": {"notes": ["VASP then ran HSE06 on two of the defect's structures and on the perfect cell, with the atoms held. Those are the states that were stable in r²SCAN or might become so, and the hybrid hasn't tested any other charge. The valence-band top is the perfect cell's highest level, moved by r²SCAN's step from its k-point to the true top, and the gap of 0.2 eV is HSE06's by our DFT code. The 4f electrons of Tb are held in the core, so any band edge, level or trapping that they would bring is left out.", "As the Fermi level rises through the gap, the defect's charge goes from 0 to −1. (0/−1) is shallow: no deeper state of its hole was found, and a hydrogen-like model with a calculated band mass of 0.86 free-electron masses binds it by roughly 0.029 eV. No positive state was found to be stable in the gap.", "Counting from the valence-band top, the study from r²SCAN+rVV10's energies, in the same gap, has (0/−1) shallow, about 0.029 eV from the valence-band top by a hydrogen-like model.", "At a charge of −1, it has 3 Tb at 2.68 Å, where Cl had 3 Tb at 2.81 Å.", "In HSE06 some of the charge is in a band at a charge of 0, so that state is left out.", "These further numbers aren't settled. A state at a charge of 0 isn't counted, since some of the charge is in a band. If it is counted, then by HSE06's own states, at 0 and −1, (0/−1) lies 0.02 eV inside the valence band. The energy of so spread a hole depends on the cell. At its one k-point, the perfect crystal's highest filled level lies 0.22 eV below the valence-band top, and the hole gains up to 0.10 eV by exchange with itself.", "With so narrow a gap in r²SCAN the bands are far from parabolic, so the band mass is rough, and so is a shallow level's depth. Only the nearest neighbours are listed, so longer bonds may be left out.", "In r²SCAN+rVV10 the crystal's bands meet or nearly do, so its step to the valence-band top is rough.", "The remaining notes are on the crystal's structure and ground state.", "The ground state's bands, in r²SCAN+rVV10, touch or overlap only slightly, and that functional can close a real gap."]}, "run_times": {"this_property": ["Our DFT code, r²SCAN single point, 2 runs (5 atoms): 5 s (72 k-points) and 11 s (882 k-points) on 4 vCPUs (Intel Xeon).", "Our DFT code, r²SCAN single point with band energies, 3 runs (5 atoms): from 5 s (196 k-points, bands at 4 k-points) to 18 s (450 k-points, bands at 207 k-points) on 4 vCPUs (Intel Xeon), summing to 30 s.", "Our DFT code, r²SCAN single point with band energies (5 atoms, 450 k-points, bands at 640 k-points): 15 s on 16 vCPUs (Intel Xeon).", "Our DFT code, HSE06 single point (5 atoms, 144 k-points): 20 s on 16 vCPUs (Intel Xeon).", "Our DFT code, HSE06 single point with band energies (5 atoms, 144 k-points, bands at 6 k-points): 51 s on 16 vCPUs (Intel Xeon).", "Our DFT code, r²SCAN DFPT permittivity and Born charges with their ground state (5 atoms, 81 k-points): 1.9 min on 4 vCPUs (Intel Xeon).", "Our DFT code, r²SCAN DFPT Γ-point phonons with their ground state (5 atoms, 81 k-points): 2.8 min on 4 vCPUs (Intel Xeon).", "pydefect, finite-size charge corrections, 8 runs: 2 to 4 s each on 4 vCPUs, summing to 22 s.", "Its runs, timed or not, include those on the perfect crystal, and the semilocal search for the defect's structures."]}}